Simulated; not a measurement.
{"formula": "C2H3N3OS", "space_group": "P-1", "property": "relaxed structure and formation energy", "method": {"name": "r²SCAN+rVV10", "program": "dft", "known_error": "On molecular and organic crystals with hydrogen in our tests, none with a Hubbard U, it put 14 formation energies 0.1 eV per atom below their measured enthalpies, and made volumes 5% too small, on average. Its competing phases and elements may have used any of our builds. Put on one zero, their energies agreed within 0.13 meV per atom in nine of ten, but about one magnetic run in fifty ended in another state."}, "notes": ["The hull is built from a list of measured and predicted phases of these elements, in the same method. Most of those were relaxed by a learned potential and then loosely by DFT, which in a few left the potential's cell as it was.", "The formation energy leaves out zero-point energy, which matters with so much hydrogen, and in our tests those of compounds rich in N–H bonds lay 0.06 to 0.19 eV per atom below their measured enthalpies.", "The cohesive energy is relative to free atoms, and not to free molecules.", "An organic compound can lie far above the hull and still keep, since its bonds change only over high barriers.", "The groups are judged by their atoms' distances, and leave out bonds to metals.", "A label such as C1 counts that element's sites, in the structure's order.", "The formation energy is relative to graphite, H₂ molecules, O₂ molecules, N₂ molecules and orthorhombic S₈.", "Our list of phases has no other structure of this formula, so none was compared.", "In a crystal of molecules, the gap in r²SCAN+rVV10 was typically 35 to 45% narrower than by G₀W₀ in our tests."], "structure": {"cell": {"a": 6.952, "b": 10.033, "c": 10.452, "alpha": 64.95, "beta": 74.97, "gamma": 78.68}, "sites": [["C", "2i", 0.1125, 0.4834, 0.1804], ["C", "2i", 0.178, 0.0495, 0.523], ["C", "2i", 0.2305, 0.9057, 0.1055], ["C", "2i", 0.2619, 0.1102, 0.8624], ["C", "2i", 0.328, 0.4421, 0.9673], ["C", "2i", 0.3536, 0.8006, 0.5523], ["H", "2i", -0.0046, 0.3791, 0.3917], ["H", "2i", 0.0515, 0.9544, 0.743], ["H", "2i", 0.09, 0.434, 0.688], ["H", "2i", 0.06, 0.238, 0.9613], ["H", "2i", 0.1587, 0.7791, 0.3182], ["H", "2i", 0.2378, 0.6619, 0.8454], ["H", "2i", 0.3359, 0.6947, 0.2146], ["H", "2i", 0.4309, 0.3077, 0.5475], ["H", "2i", 0.475, 0.5905, 0.632], ["O", "2i", 0.1011, 0.1777, 0.4885], ["O", "2i", 0.2888, 0.1961, 0.7353], ["O", "2i", 0.4393, 0.4032, 0.8742], ["N", "2i", 0.0135, 0.4798, 0.3109], ["N", "2i", 0.1085, 0.601, 0.0621], ["N", "2i", 0.1285, 0.028, 0.1093], ["N", "2i", 0.1511, 0.1394, 0.9747], ["N", "2i", 0.1528, 0.9414, 0.6551], ["N", "2i", 0.2303, 0.5761, 0.9469], ["N", "2i", 0.2299, 0.7776, 0.2212], ["N", "2i", 0.2477, 0.8036, 0.6735], ["N", "2i", 0.4534, 0.6755, 0.5381], ["S", "2i", 0.2641, 0.3304, 0.1578], ["S", "2i", 0.3447, 0.9695, 0.4044], ["S", "2i", 0.3609, 0.9182, 0.9339]], "relaxed_in": "r²SCAN+rVV10", "before_relaxation": {"source": "a measured one from the Crystallography Open Database", "space_group": "P-1", "cell": {"a": 7.286, "b": 10.298, "c": 10.773, "alpha": 63.72, "beta": 73.12, "gamma": 76.74}, "sites": [["C", "2i", 0.1105, 0.4827, 0.1734], ["C", "2i", 0.174, 0.051, 0.5238], ["C", "2i", 0.2333, 0.9082, 0.1031], ["C", "2i", 0.2587, 0.1088, 0.8645], ["C", "2i", 0.3277, 0.4446, 0.9665], ["C", "2i", 0.3563, 0.8093, 0.553], ["H", "2i", 0.008, 0.394, 0.363], ["H", "2i", 0.061, 0.953, 0.738], ["H", "2i", 0.066, 0.455, 0.696], ["H", "2i", 0.08, 0.219, 0.9638], ["H", "2i", 0.172, 0.776, 0.297], ["H", "2i", 0.238, 0.648, 0.862], ["H", "2i", 0.325, 0.709, 0.21], ["H", "2i", 0.452, 0.297, 0.536], ["H", "2i", 0.481, 0.613, 0.614], ["O", "2i", 0.0941, 0.1765, 0.4897], ["O", "2i", 0.2853, 0.194, 0.7392], ["O", "2i", 0.4406, 0.4066, 0.8756], ["N", "2i", 0.007, 0.4751, 0.3023], ["N", "2i", 0.1067, 0.5996, 0.0601], ["N", "2i", 0.1276, 0.0254, 0.1089], ["N", "2i", 0.1466, 0.1365, 0.9742], ["N", "2i", 0.1516, 0.9444, 0.6541], ["N", "2i", 0.2312, 0.5759, 0.9456], ["N", "2i", 0.2416, 0.7814, 0.2183], ["N", "2i", 0.2519, 0.8082, 0.6724], ["N", "2i", 0.4625, 0.6886, 0.5381], ["S", "2i", 0.262, 0.3331, 0.1517], ["S", "2i", 0.3417, 0.9756, 0.4077], ["S", "2i", 0.3617, 0.9223, 0.9343]]}}, "values": {"formation_energy_eV_per_atom": -0.231, "energy_above_hull_meV_per_atom": 181, "cohesive_energy_eV_per_atom": 4.5, "band_gap_eV": 3.54, "gap_is_direct": true, "least_direct_gap_eV": 3.54, "density_g_per_cm3": 1.84, "volume_Å3_per_atom": 10.58, "magnetic_order": "none", "covalent_groups_of_non_metals_per_formula_unit": {"C2H3N3OS": 1}, "dimensions_of_bonding": 0, "is_polar": false, "nearest_neighbours_Å": {"H–N": 1.01, "C–O": 1.23, "C–N": 1.3, "C–S": 1.75}, "neighbours": {"C1, C3 and C6": "2 N at 1.30 to 1.36 Å (123° apart) and 1 S at 1.75 Å", "C2, C4 and C5": "1 O at 1.23 Å, 1 N at 1.34 Å (O–C–N 126 to 127°) and 1 S at 1.80 to 1.81 Å", "H1, H7 and H8": "1 N at 1.01 Å, facing 1 O at 1.91 to 1.93 Å (N–H···O 150 to 157°)", "H2, H4 and H6": "1 N at 1.04 Å, facing 1 N at 1.75 to 1.77 Å (N–H···N 176 to 179°)", "H3, H5 and H9": "1 N at 1.01 to 1.02 Å, facing 1 O at 2.41 to 2.46 Å (N–H···O 162 to 167°)", "O1, O2 and O3": "1 C at 1.23 Å", "N1, N7 and N9": "2 H at 1.01 to 1.02 Å (117 to 121° apart) and 1 C at 1.34 to 1.36 Å", "N2, N3 and N8": "1 C at 1.30 Å and 1 N at 1.37 Å (C–N–N 111°)", "N4, N5 and N6": "1 H at 1.04 Å, 1 C at 1.34 Å and 1 N at 1.37 Å (C–N–N 119°)", "S1, S2 and S3": "2 C at 1.75 to 1.81 Å (89° apart)"}, "lowest_mixture_of_other_formulas": [{"formula": "(NH4)2SO4", "space_group": "Pna2_1", "share_of_atoms": 0.375, "formation_energy_eV_per_atom": -0.92, "structure_is_from": "the Materials Project"}, {"formula": "N2", "space_group": "P4_2/mnm", "share_of_atoms": 0.225, "formation_energy_eV_per_atom": -0.047, "structure_is_from": "the Materials Project"}, {"formula": "C", "share_of_atoms": 0.2}, {"formula": "(NH4)2S5", "space_group": "P2_1/c", "share_of_atoms": 0.188, "formation_energy_eV_per_atom": -0.3, "structure_is_from": "the Materials Project"}, {"formula": "S", "share_of_atoms": 0.013}], "energy_above_that_mixture_meV_per_atom": 181}, "measured": ["The calculation began from the structure of COD 2234290 (doi:10.1107/S1600536812012433).", "Measured: volume 11.48 Å³/atom (296 K, diffraction)."], "notes_on_the_results": {"notes": ["DFT reaches this structure both by itself and after a learned potential has taken the relaxation's first steps. No distortion of lower symmetry was looked for, except any that an order of spins or orbitals brings, so the crystal may be unstable against one.", "Its volume ends 8% smaller than in the measured structure from which it began. The calculation leaves out thermal and zero-point expansion.", "Through their 2 N and 1 S, C1, C3 and C6 each share a corner with 1 C (C–S–C 89°). Through their 1 O, 1 N and 1 S, C2, C4 and C5 each share a corner with 1 C (C–S–C 89°).", "The strongest bonds, judged by their lengths, form separate C₂H₃ON₃S groups, and the shortest contact between those is H–N at 1.75 Å. Between atoms other than H it is N–N at 2.79 Å.", "No moments survive from a start with parallel spins.", "The band gap is direct, at Γ."]}, "run_times": {"relaxation_and_ground_state": ["The learned potential PET-MAD, first guess at the structure, which DFT may not use (60 atoms): 57 s on 4 vCPUs (AMD EPYC).", "r²SCAN+rVV10 single point, 2 runs (60 atoms, spin-polarised): 16 s (18 k-points) and 19 s (12 k-points) on 16 vCPUs.", "r²SCAN+rVV10 relaxation, 4 runs (60 atoms): from 27 s (12 k-points, 10 steps) to 56 s (72 k-points, 2 steps) on 16 vCPUs (Intel Xeon), summing to 2.9 min.", "r²SCAN+rVV10 single point with band energies, 2 runs (60 atoms, 18 k-points): 11 s (bands at 7 k-points) and 47 s (bands at 76 k-points) on 16 vCPUs (Intel Xeon).", "Together these used 74 vCPU-minutes."]}}